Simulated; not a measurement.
{"formula": "Y3Ni4In2", "space_group": "C2/m", "property": "Bader charges", "method": {"name": "r²SCAN, with Bader's analysis of the density", "program": "our DFT code", "known_error": "In our tests on over 100 crystals, our DFT code's and VASP's mean charges of an element differed by 0.01 e in the median, and by about 0.3 e at most, in perchlorates, where our DFT code's match a calculation with all the electrons."}, "notes": ["Sites are numbered by element in the order of the structure's list, and are given only where an element's atoms differ by 0.05 e or more.", "A Bader charge is not an oxidation state: in a salt it's usually smaller, and in an alloy it also counts how the atoms share the space.", "Our own script averages the atoms' charges, and gives any maximum of the density on a bond between two like atoms of a non-metal or metalloid to those atoms.", "Electrons between the atoms, as in an electride, count as an atom's unless the density has a maximum there."], "structure": {"cell": {"a": 9.675, "b": 4.262, "c": 8.465, "beta": 95.04}, "sites": [["Y", "2a", 0, 0, 0], ["Y", "4i", 0.3701, 0, 0.6163], ["Ni", "4i", 0.0751, 0, 0.6207], ["Ni", "4i", 0.2733, 0, 0.9189], ["In", "4i", 0.3246, 0, 0.221]], "relaxed_in": "r²SCAN", "starting_structure": "a calculated one from the Open Quantum Materials Database"}, "values": {"mean_charges_e": {"Y": 1.59, "Ni": -0.99, "In": -0.42}, "charges_of_unlike_sites_e": {"Y1": 1.68, "Y2": 1.54, "Ni1": -1.09, "Ni2": -0.88}, "mean_basin_volumes_Å3": {"Y": 16.4, "Ni": 19.3, "In": 23.6}}, "ground_state": {"method": "r²SCAN", "program": "our DFT code", "energy_above_hull_meV_per_atom": 75, "magnetic_order": "none"}, "run_times": {"this_property": ["Our DFT code, r²SCAN single point with Bader charges (9 atoms, 540 k-points): 15 s on 16 vCPUs (AMD EPYC)."]}}